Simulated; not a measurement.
{"formula": "V6RhAs", "space_group": "Pm-3", "property": "electric field gradients and quadrupole couplings", "method": {"name": "r²SCAN", "program": "dft", "known_error": "In our tests on 74 crystals, 83 quadrupole couplings of various elements lay typically 10% from the measured ones, and within 25% four times in five, though small ones can be far off."}, "notes": ["The gradients are for atoms at rest. Vzz is the tensor's principal value of largest size. A coupling is the size of eQVzz/h, for the isotope's tabulated quadrupole moment Q (Stone, IAEA, INDC(NDS)-0833, 2021)."], "values": {"sites": {"V": {"Vzz_1e21_V_per_m2": 3.6, "asymmetry": 0.62, "Vzz_axis": "along ⟨100⟩", "isotope": "51V", "quadrupole_coupling_size_MHz": 4.53, "highest_NQR_line_MHz": 0.932}, "Rh": {"Vzz_1e21_V_per_m2": 0.0}, "As": {"Vzz_1e21_V_per_m2": 0.0}}}, "structure": {"cell": {"a": 4.737}, "sites": [["V", "6f", 0.25, 0, 0.5], ["Rh", "1a", 0, 0, 0], ["As", "1b", 0.5, 0.5, 0.5]], "relaxed_in": "r²SCAN", "starting_structure": "a calculated one, made by putting other elements into a structure from the Materials Project or the Crystallography Open Database and relaxing it with the learned potential PET-OMat"}, "ground_state": {"method": "r²SCAN", "program": "dft", "energy_above_hull_meV_per_atom": 61, "magnetic_order": "none"}, "notes_on_the_results": {"notes": ["By Löwdin's projections, V's d orbitals hold 4.03 electrons, and dxy + dx²−y² − (dxz + dyz)/2 − dz² is +0.15, with z along the axis of Vzz. These counts move charge from anions to cations, so they compare only between sites with like neighbours, and to about 0.03 electron. A positive imbalance makes Vzz more positive, but uneven p orbitals, which aren't counted, often outweigh it."]}, "run_times": {"this_property": ["r²SCAN single point with electric field gradients (8 atoms, 3,456 k-points): 9 s on 16 vCPUs (AMD EPYC).", "r²SCAN single point with electric field gradients (8 atoms, 2,000 k-points): 17 s on 4 vCPUs (AMD EPYC).", "r²SCAN single point (8 atoms, 864 k-points): 15 s on 4 vCPUs (AMD EPYC).", "Together these used 4.5 vCPU-minutes."]}}